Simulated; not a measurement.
{"formula": "FeCoB2", "space_group": "Pmc2_1", "property": "magnetic ground state among collinear orders", "method": {"name": "r²SCAN", "program": "our DFT code", "known_error": "On metals of V to Ni other than oxides and halides in our tests, it told rightly whether a magnet has a net moment or is an antiferromagnet in 82 of 96, made strong magnets' net moments 14% too large on average, and gave moments to 13 of 22 that have no magnetic order. Its competing phases and elements may have used one too. Put on one zero, their energies agreed within 0.13 meV per atom in nine of ten, but about one magnetic run in fifty ended in another state."}, "notes": ["The moments are spins alone, and a site's is that within a sphere whose radius is about 0.4 of its atom's shortest bond.", "A label such as B1 counts that element's sites, in the structure's order.", "r²SCAN puts the magnetic metals Cr, Fe and Co too low in energy beside many of their compounds, so one that has been made can seem unstable, most of all where that element is among its competing phases.", "Plain r²SCAN's moments in the antiferromagnetic metals that we tested were about right where the measured ones are large, but 1 to 2 μB too high where those are about 2 μB or less. Plain r²SCAN also gives moments, small or large, to many metals that have no magnetic order."], "caution": "Some of these results are doubtful; see the notes after them.", "structure": {"cell": {"a": 2.974, "b": 3.954, "c": 5.296}, "sites": [["Fe", "2a", 0, 0.1219, 0], ["Co", "2b", 0.5, 0.3709, 0.3553], ["B", "2a", 0, 0.3803, 0.6423], ["B", "2b", 0.5, 0.1385, 0.7118]], "relaxed_in": "r²SCAN", "starting_structure": "a calculated one from the Materials Project"}, "values": {"magnetic_order": "antiferromagnetic", "kind_of_order_is_decided_in_this_method": false, "net_moment_μB_per_formula_unit": 0.0, "site_moments_μB": {"Fe": [1.76, -1.76, 1.61, -1.61], "Co": [0.25, -0.25], "B1": [0.04, -0.04], "B2": [0.04, -0.04, 0.0]}, "list_of_orders": [{"order": "spins opposed in none of the Fe–Fe pairs at 2.83 Å and all at 3.93 Å", "energy_meV_per_magnetic_atom": -0.8}, {"order": "parallel spins", "energy_meV_per_magnetic_atom": 0}, {"order": "the ground state's order (spins opposed in half of the Fe–Fe pairs at 2.83 Å and none at 3.93 Å)", "energy_meV_per_magnetic_atom": 1.2}, {"order": "spins opposed in 1/4 of the Fe–Fe pairs at 2.83 Å and all at 3.93 Å", "energy_meV_per_magnetic_atom": 6.4}, {"order": "spins opposed in all of the Fe–Fe pairs at 2.83 Å and all at 3.93 Å", "energy_meV_per_magnetic_atom": 25}]}, "ground_state": {"method": "r²SCAN", "program": "our DFT code", "energy_above_hull_meV_per_atom": 41}, "repeats": [{"of": "relaxation and ground state", "report": ["VASP relaxed FeCoB₂ again in r²SCAN, from our DFT code's structure but with its own starting spins, with VASP's own PAW files and energies of the elements. Our DFT code's values are in brackets.", "It has space group Pmc2_1, with a = 2.973 Å (2.974 Å), b = 3.951 Å (3.954 Å), c = 5.295 Å (5.296 Å), and no atom shifted by more than 0.002 Å within the cell.", "Formation energy: −0.236 eV per atom (−0.235).", "Volume: 7.78 Å³ per atom (7.79).", "Gap: 0.00 eV (0.00).", "Net moment: 0.00 μB per formula unit (0.00).", "Largest site moment: 1.76 μB (1.76).", "Magnetism: undecided, since the lowest states are too close to rank with confidence. One has a net moment of 1.2 μB per formula unit, and the results here are for another, which is antiferromagnetic, with no net moment. Spins are opposed in half of the Fe–Fe pairs at 2.82 Å and in none at 2.97 Å. The spins form (001) layers 2.6 Å apart, two up and two down. The moments within atomic spheres, whose radii are about 0.4 of each atom's shortest bond and so grow with it, are Fe ±1.76 and ±1.61; Co ±0.25; B1 ±0.04; B2 ±0.04 and 0.00 μB.", "This is the lowest state found from 19 collinear starts. On the structure relaxed from parallel spins, rougher runs with fewer k-points give the states these energies in meV per Fe, by the share of Fe–Fe pairs that are opposed: none at 2.83 Å and all at 3.93 Å, −1.1; parallel, 0; this order (half at 2.83 Å and none at 3.93 Å), +0.6; 1/4 at 2.83 Å and all at 3.93 Å, +5.3; all at 2.83 Å and all at 3.93 Å, +24. With each relaxed and with the full k-points, this state lies 3.5 meV per Fe below parallel spins. The order that is lowest in the list has no final run to set against this one, so the pattern of the opposed spins is in doubt. The list leaves out further states, from +16.1 up."], "run_times": {"this_calculation": ["VASP, r²SCAN single point, 11 runs (8 atoms, light settings): from 77 s (72 k-points, spin-polarised) to 52 min (450 k-points, spin-polarised) on 4 vCPUs, summing to 99 min.", "VASP, r²SCAN single point, 19 runs (spin-polarised): from 3.8 min (8 atoms, 768 k-points) to 34 min (32 atoms, 144 k-points, light settings) on 16 vCPUs, summing to 3.2 h.", "The learned potential PET-OMat, finite-difference Hessian to precondition DFT's relaxation, 4 runs: from 10 s (8 atoms) to 14 s (16 atoms) on 4 vCPUs, summing to 51 s.", "VASP, r²SCAN relaxation, 4 runs (spin-polarised): from 6.1 min (8 atoms, 320 k-points, 3 steps) to 21 min (16 atoms, 160 k-points, 3 steps) on 16 vCPUs, summing to 56 min.", "VASP, r²SCAN single point with band energies (16 atoms, 384 k-points, bands at 266 k-points, spin-polarised): 45 min on 32 vCPUs (AMD EPYC).", "Together these used 97 vCPU-hours."]}}], "notes_on_the_results": {"notes": ["By their coarse meshes of k-points, the list's energies can be several meV off.", "The magnetic order is undecided, since the lowest states are too close to rank with confidence. One of them has a net moment of 1.2 μB per formula unit, and the values are for another. Spins are opposed in half of the Fe–Fe pairs at 2.82 Å and in none at 2.97 Å. The spins form (001) layers 2.6 Å apart, two up and two down.", "This is the lowest state found from 19 collinear starts. The list's distances and energies, per Fe, are from rougher runs with fewer k-points, on the structure relaxed from parallel spins. With the two compared states relaxed and with the full k-points, this state lies 3.1 meV per Fe below parallel spins. The order that is lowest in the list has no final run to set against this one, so the pattern of the opposed spins is in doubt. The list leaves out further states, from +15.9 up."]}}